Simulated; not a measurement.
{"formula": "Ti2Cu", "space_group": "Cmcm", "property": "orbital make-up of the electronic states", "method": {"name": "r²SCAN, with Löwdin's projections of the states", "program": "our DFT code", "known_error": "In our tests on 61 crystals, our DFT code and VASP agreed within 0.05 eV on a centre and 1 point on a share nine times in ten, but another choice of orbitals often changes a share by 10 to 60% of itself, and typically moves a centre by 0.1 eV, or by 0.3 for an early metal's d and 0.7 for a metal's p."}, "notes": ["Our DFT code projects the states on free atoms' orbitals, made orthogonal by Löwdin's method, and our own script averages over energy, so counts and shares are approximate.", "A shell's centre is the mean energy of the middle 80% of its filled states, over all its element's atoms, and its marks are the means around their 10% and 90% points. Its count includes its share of the bonds, so a formally empty shell has one too.", "Energies are from the Fermi level, and states are counted down to −12 eV, or −17 for Ti 3d. A shell may have gaps between its marks, so its centre is a mean and needn't be a level. Weight in a distant band can pull a mark far out, and the centre too.", "Densities of states are of both spins, and are converged to about 5%, except beside narrow peaks and in dips. Those at the Fermi level are averaged over about 0.1 eV, so beside a steep edge they take in its tail.", "The rest of the states lies in shells that aren't named, such as most elements' outer s, or in no orbital, as between the atoms. Most metals' empty p shells aren't projected on, so their neighbours' counts and shares take in part of that weight.", "The remaining notes are on the crystal's structure and ground state.", "r²SCAN can give a metal moments that are too large, or that the real one lacks, and can choose the wrong order."], "caution": "The crystal's structure or ground state is in some doubt; see the notes after the results.", "values": {"filled_shells": {"Ti 3d": {"electrons_per_atom": 3.0, "centre_eV": -1.43, "lower_mark_eV": -3.6, "upper_mark_eV": -0.3}, "Cu 3d": {"electrons_per_atom": 9.7, "centre_eV": -3.44, "lower_mark_eV": -4.2, "upper_mark_eV": -2.4}}, "states_at_the_fermi_level_per_eV_per_atom": 0.97, "mean_states_per_eV_per_atom_in_ranges_from_the_fermi_level": {"−1.5 to 0 eV": 1.03, "−0.3 to 0 eV": 0.87, "0 to 0.3 eV": 0.85, "0 to 1.5 eV": 1.17}, "shares_at_the_fermi_level_percent": {"Ti 3d": 80, "Cu 3d": 4, "the rest": 16}, "states_at_the_fermi_level_per_eV_per_atom_of_its_element": {"Ti 3d": 1.17, "Cu 3d": 0.12}}, "structure": {"cell": {"a": 2.825, "b": 14.569, "c": 4.423}, "sites": [["Ti", "4c", 0, 0.0981, 0.25], ["Ti", "4c", 0, 0.782, 0.25], ["Cu", "4c", 0, 0.4468, 0.25]], "relaxed_in": "r²SCAN", "starting_structure": "a calculated one from the Open Quantum Materials Database"}, "ground_state": {"method": "r²SCAN", "program": "our DFT code", "energy_above_hull_meV_per_atom": 65, "magnetic_order": "antiferromagnetic"}, "notes_on_the_results": {"notes": ["Within 1.5 eV of the Fermi level the density of states, per eV and atom and averaged over about 0.1 eV, is highest (1.57) at +1.15 eV. Within 1.5 eV of the Fermi level it is lowest (0.66) at +0.30 eV.", "The remaining notes are on the crystal's structure and ground state.", "The crystal's relaxation moved far from the starting structure.", "The crystal lies 65 meV per atom above another structure of this formula, one from the Materials Project in space group I4/mmm."]}, "run_times": {"this_property": ["Our DFT code, r²SCAN single point with density of states (12 atoms, 312 k-points, 1,725-point k-mesh for the density of states, spin-polarised): 49 s on 16 vCPUs (Intel Xeon)."]}}